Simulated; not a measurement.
{"formula": "V3RhIr2", "space_group": "P4/mmm", "property": "magnetocrystalline anisotropy and orbital moments", "method": {"name": "r²SCAN with spin–orbit coupling, in the projected form, by second variation, summed by tetrahedra", "program": "dft", "known_error": "On 20 ferromagnetic metals in our tests, given their measured structures and orders, it had the measured easy direction for 16 and the anisotropy constant within a factor of two for 10, but another order can reverse its sign. r²SCAN has no unique form for spins that can tilt. On 60 random magnets with small cells, in the DFT code but with smearing, older PAW data and coarser k-meshes, the spin–orbit part in its multicollinear form, which we trust less, differed from the projected form's by a median of 21%, and had the other sign for 6. In the projected form, second variation came within 10% of self-consistent runs for 56 of the 58 of those that had both."}, "notes": ["The anisotropy is for 0 K, and includes the dipolar energy. We haven't tested the orbital moments against measurements.", "An element's sites are numbered as they come in the structure."], "caution": "Some of these results are doubtful; see the notes after them.", "structure": {"cell": {"a": 2.752, "c": 10.831}, "sites": [["V", "1a", 0, 0, 0], ["V", "2g", 0, 0, 0.3331], ["Rh", "1d", 0.5, 0.5, 0.5], ["Ir", "2h", 0.5, 0.5, 0.1693]], "relaxed_in": "r²SCAN", "starting_structure": "a calculated one from the Alexandria database"}, "values": {"anisotropy_constant_MJ_per_m3": -0.032, "anisotropy_energy_meV_per_magnetic_atom": -0.0082, "easy_plane_at_right_angles_to": "c", "direction_is_clear_of_the_k_point_error": false, "spin_magnetisation_T": 0.26, "orbital_moments_μB": {"spins along c": {"V1": 0.003, "V2": 0.026, "Rh": 0.001, "Ir": -0.002}, "spins along a": {"V1": -0.007, "V2": 0.005, "Rh": 0.007, "Ir": 0.009}}}, "ground_state": {"method": "r²SCAN", "program": "dft", "energy_above_hull_meV_per_atom": 49, "magnetic_order": "ferromagnetic", "kind_of_order_is_decided_in_this_method": false}, "notes_on_the_results": {"notes": ["Spin–orbit coupling is added to the collinear state by second variation. In r²SCAN the spin moments within atomic spheres are V1 0.06, V2 0.84, Rh −0.05 μB.", "The spins come out lying in the plane at right angles to c. Along c they cost 0.0082 meV per magnetic atom more, so K = −0.032 MJ/m³, to within about 0.132 from the k-points and how they are summed. K is too near its error, so which direction is easier isn't settled.", "In meV per magnetic atom, the energy along a less that along c is made of +0.0179 from spin–orbit coupling in second variation with smearing, −0.0175 from removing the smearing and −0.0087 from the dipolar fields between the atoms (without a sample's shape). Half the change in each element's spin–orbit energy is V −0.0319, Rh −0.0035, Ir +0.0742. That splits what two elements cause together equally between them, and would add up to the first part if second order were exact. Here the shares add up to +0.0387, which is far from it, so they are at best a rough guide to which element causes the anisotropy.", "Orbital moments are means over a site's atoms, projected on orthogonalised (Löwdin) atomic orbitals, in second variation, and positive where parallel to the atom's spin.", "The anisotropy field 2|K|/M would be 0.306 T, but no field, magnetic hardness or energy product is given as a value, since K's sign isn't settled.", "The elements' parts add up to far more than the first part, as second order isn't enough, so second variation may be far off a self-consistent result.", "The dipolar part is summed over the spin density of the run without spin–orbit coupling. It leaves out each atom's field on itself, taking an atom to be all the points that lie nearest to it. With touching spheres as the atoms, it would be −0.0091 meV per magnetic atom, in place of −0.0087.", "In its projected form, r²SCAN sees the spin density only along the direction that is being tested, so a tilt of the spins away from that direction has no exchange field.", "By the DFT code's own check, second variation's spin–orbit part may be off even in sign, through terms of higher order in the coupling or too coarse a k-mesh.", "The finest k-mesh has 17,496 points. The directions' energies are summed on it by tetrahedra, which have no smearing but converge more slowly with the k-mesh. The density, the spin and orbital moments and the elements' shares have a Gaussian smearing of 0.1 eV. The PAW data and the cutoff, of 627 eV, are the defaults of the DFT code.", "The remaining notes are on the crystal's structure and ground state.", "The magnetic order is undecided, since the lowest states are too close to rank with confidence. DFT often gives a metal weak moments that the real one lacks, so this one's may not be real."]}, "run_times": {"this_property": ["r²SCAN single point (6 atoms, 648 k-points, spin-polarised): 34 s on 4 vCPUs (Intel Xeon).", "NumPy and SciPy, dipolar sum over the spin density: 5 s on 4 vCPUs (Intel Xeon).", "r²SCAN single point with force-theorem magnetic anisotropy, continued from the converged state, 2 runs (6 atoms, 648 k-points, spin-polarised): 3.7 min (5,184-point k-mesh for the non-self-consistent bands) and 7.6 min (17,496-point k-mesh for the non-self-consistent bands) on 4 vCPUs (Intel Xeon).", "Together these used 48 vCPU-minutes."]}}